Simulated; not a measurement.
{"material": "amorphous Al₈₉Si₁₁ oxynitride with 50% N", "nominal_atomic_percent": {"Al": 39.66, "N": 27.72, "O": 27.72, "Si": 4.9}, "how_its_cells_were_made": "The learned potential PET-MAD-S 1.6 cooled 6 melts of about 101 atoms (starting temperature 3500 to 4200 K) at 77 to 93 K/ps, with its pressure corrected to DFT's, to 45% of their starting temperature, and then to 300 K in a few ps. VASP, in r²SCAN+rVV10 without spin, then relaxed each glass's atoms and volume at 0 K. Springs kept the hot anions from pairing. So fast a quench leaves more disorder than a real glass has, and the composition may really crystallise or unmix.", "cell": "Number 2 of 6. One cell's values scatter about the glass's.", "atoms_in_the_cell": {"Al": 40, "N": 28, "O": 28, "Si": 5}, "structure": {"method": "A learned potential's quench, last relaxed in r²SCAN+rVV10 by our DFT code.", "cubic_cell_side_angstrom": 10.302, "positions_angstrom": {"Al": [[3.16, 2.61, 9.91], [1.53, 1.57, 7.39], [5.01, 0.11, 2.36], [10.16, 6.6, 7.58], [9.45, 4.16, 1.0], [5.77, 7.96, 3.8], [0.07, 5.95, 4.76], [10.21, 3.98, 6.34], [6.72, 3.07, 6.02], [9.21, 6.93, 0.09], [5.72, 6.81, 8.71], [6.94, 6.34, 1.14], [3.93, 2.67, 2.77], [2.25, 0.87, 4.47], [7.8, 8.76, 9.26], [8.26, 3.59, 4.02], [7.89, 4.51, 8.64], [7.93, 9.22, 2.16], [0.04, 8.83, 5.05], [6.48, 0.93, 4.42], [0.28, 3.64, 8.99], [2.77, 6.93, 9.36], [6.67, 2.8, 1.66], [10.03, 9.38, 7.81], [2.59, 5.84, 6.87], [1.02, 2.69, 2.95], [2.3, 0.3, 1.49], [8.44, 1.29, 10.19], [5.77, 5.01, 3.5], [3.4, 7.93, 1.67], [10.03, 0.42, 2.54], [2.49, 8.91, 7.0], [4.86, 4.63, 7.83], [4.12, 9.95, 9.52], [1.83, 4.93, 1.23], [7.28, 6.1, 6.01], [3.65, 3.18, 5.32], [2.67, 7.9, 4.46], [4.48, 4.87, 0.58], [7.95, 0.78, 7.24]], "N": [[7.76, 8.05, 0.74], [3.16, 3.55, 1.24], [6.46, 9.59, 3.29], [6.55, 5.49, 7.67], [4.21, 9.55, 6.46], [6.94, 4.6, 4.9], [6.53, 0.08, 6.27], [9.56, 4.74, 7.85], [6.23, 8.45, 8.29], [8.02, 2.01, 4.98], [9.36, 7.77, 8.76], [4.05, 7.74, 3.35], [4.89, 1.02, 8.43], [9.58, 9.03, 3.16], [4.72, 3.6, 9.33], [5.71, 1.85, 2.84], [6.75, 1.94, 0.1], [1.75, 8.87, 1.7], [5.17, 2.14, 5.66], [7.14, 2.74, 7.82], [9.34, 10.09, 6.11], [8.61, 0.09, 8.81], [8.21, 5.31, 0.14], [0.98, 7.24, 3.95], [10.27, 2.24, 6.71], [3.34, 0.74, 2.94], [0.29, 1.35, 4.04], [3.04, 6.29, 0.76]], "O": [[0.61, 8.1, 6.71], [2.99, 7.33, 6.09], [8.62, 0.49, 1.49], [5.55, 6.31, 0.06], [4.33, 4.16, 3.9], [8.29, 3.4, 2.28], [6.56, 6.56, 2.94], [9.46, 2.75, 10.07], [1.82, 2.78, 8.69], [6.23, 7.6, 5.58], [1.84, 9.49, 5.01], [4.06, 6.18, 8.28], [1.56, 6.28, 8.27], [3.63, 4.4, 6.59], [1.17, 5.22, 5.98], [9.72, 4.29, 4.63], [3.13, 8.59, 8.86], [2.71, 1.65, 6.1], [5.86, 4.46, 1.75], [3.04, 0.89, 10.29], [10.29, 6.82, 1.46], [9.01, 6.58, 5.83], [0.91, 1.42, 1.63], [4.52, 9.31, 0.91], [2.42, 2.82, 3.99], [0.52, 4.22, 2.3], [1.38, 10.2, 7.83], [0.64, 4.75, 10.26]], "Si": [[5.81, 8.87, 6.68], [4.92, 0.79, 6.72], [9.61, 1.32, 5.42], [5.9, 2.29, 9.02], [0.51, 7.99, 2.45]]}}, "density": {"method": "The volume that VASP's r²SCAN+rVV10 gave after the learned potential's quench.", "known_error": "It was 4% from the measured density (root mean square) in 45 oxide glasses and dense films.", "g_per_cm3": 3.13}, "thermal_conductivity": {"method": "Calculated by the harmonic theory of Allen and Feldman, in r²SCAN+rVV10 without spin, by our plane-wave PAW DFT code. That relaxed the cell's atoms again at its volume, to 0.003 eV/Å, and found its force constants by perturbation theory, at 500 eV and Γ. They were interpolated to 4×4×4 wavevectors, with the long-ranged forces of the Born charges. A mode's diffusivity sums its couplings to the others by the heat flux, and we gave that sum's delta function a Gaussian's standard deviation of 1.6 meV, which is four spacings of the lower half of the modes. The modes have Bose–Einstein statistics, and the structure is frozen at every temperature. Anharmonicity, the long free paths of sound waves, any electrons' heat and a film's interfaces are left out.", "known_error": "It usually reads low, and it failed its check on films. For about 55 bulk oxide glasses at room temperature, it gave a median 0.8 of the measured value, and 0.65 to 1.1 for eight in ten. About a quarter of those were measured as diffusivities, which we multiplied by our own heat capacities. For 19 oxide and nitride films the median was 0.8 too, but that range was 0.5 to 1.6, and it predicted the changes between one laboratory's films no better than assuming none. In–Zn and In–Ga–Zn oxides read 0.45 to 0.75, and no oxide of Hf or Zr could be checked. Other temperatures are nearly unchecked, and the cold values can be much lower still, as Si₃N₄'s was at 100 K.", "cautions": ["Some of these results are doubtful; see the notes after them."], "at_300_k_w_per_m_k": 1.54, "along_x_y_and_z_at_300_k_w_per_m_k": [1.48, 1.6, 1.55], "by_temperature_w_per_m_k": {"100 K": 0.567, "150 K": 0.917, "200 K": 1.19, "250 K": 1.39, "300 K": 1.54, "400 K": 1.74, "500 K": 1.85, "600 K": 1.92}, "notes_on_the_results": {"cautions": ["In this cell, halving or doubling the Gaussian changes the value at 100 K by 16%."]}}, "dielectric_response": {"method": "Perturbation theory in r²SCAN+rVV10 by our DFT code, on a shifted 2×2×2 mesh, with the ions' part from the harmonic modes at Γ. One soft mode can dominate that part in a cell.", "known_error": "These weren't themselves checked against measurements. In 356 oxide cells both constants were a median 2% above those of a method in VASP, whose static constant erred by about 25% against measured oxides. That one was 1.6 to 1.8 times too high for five of nine films with much La or Zr, and only 0.4 to 0.6 of the four highest measured constants, those of Nb₂O₅, SrTa₂O₆, LaLuO₃ and a bismuth borate.", "electronic_dielectric_constant": 3.58, "static_dielectric_constant": 9.63, "mean_born_charges_e": {"Al": 2.72, "N": -2.35, "O": -2.05, "Si": 2.86}}, "run_times": ["r²SCAN+rVV10 relaxation, perturbation theory with a field and Allen–Feldman sums in our DFT code (101 atoms): 327 s on 16 vCPUs (AMD EPYC)."]}